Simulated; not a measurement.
{"formula": "NbOI3", "space_group": "C2", "property": "refractive index and optical absorption", "method": {"name": "r²SCAN+rVV10 by independent particles, moved to HSE06's gap, without excitons, local fields, phonons or spin–orbit coupling", "program": "dft", "known_error": "In our tests on 54 crystals with direct gaps over 1.2 eV, it missed the refractive index measured below the gap by 3% on average, while Abbe numbers were about a quarter too high, and absorption near the edge was often only half the measured."}, "notes": ["Local fields would lower the index and the absorption most for light polarised perpendicular to its chains. If p, d or f levels of I form a band edge, spin–orbit coupling mixes them, which can brighten a weak or forbidden transition, though not one that parity forbids, and can shrink the spread between polarisations.", "The onsets share the error of HSE06's gap. We have no test on such crystals, and in our tests on other compounds of early transition metals HSE06 was usually wider than the measured gap, mostly an edge of absorption, by 0.4 to 1.0 eV.", "Coordinates of k are in the reciprocal axes of the conventional cell."], "caution": "Some of these results are doubtful; see the notes after them.", "structure": {"cell": {"a": 14.592, "b": 3.929, "c": 12.611, "beta": 120.01}, "sites": [["Nb", "4c", 0.1238, 0, 0.1963], ["O", "4c", 0.1176, 0.5421, 0.1869], ["I", "4c", 0.1048, 0.0567, 0.9548], ["I", "4c", 0.1082, 0.0491, 0.3974], ["I", "4c", 0.1671, 0.5501, 0.7093]], "relaxed_in": "r²SCAN+rVV10", "starting_structure": "a calculated one from the Materials Project"}, "values": {"refractive_index_at_long_wavelengths": 2.68, "electronic_permittivity": 7.17, "refractive_index_at_589_nm": 3.66, "refractive_index_at_589_nm_by_polarisation": {"along b": 2.89, "at 46° from c": 3.62, "at 16° from a": 4.34}, "birefringence_at_long_wavelengths": 0.435, "birefringence_at_589_nm": 1.446, "abbe_number": null, "onset_of_direct_absorption_at_1_per_μm_eV": 1.89, "onset_above_band_gap_eV": 0.35, "onset_of_direct_absorption_at_10_per_μm_eV": 2.14, "direct_absorption_at_589_nm_per_μm": 7.1, "efficiency_of_an_ideal_solar_cell_0.5_μm_thick_by_direct_absorption_percent": 22.5}, "ground_state": {"method": "r²SCAN+rVV10", "program": "dft", "energy_above_hull_meV_per_atom": 1, "magnetic_order": "none"}, "notes_on_the_results": {"notes": ["Every transition is moved up by 0.54 eV, which makes the least direct gap 1.57 eV, as in HSE06. The band gap in HSE06 is 1.53 eV, and without phonons nothing is absorbed between the two.", "The transition across r²SCAN+rVV10's least direct gap, at a point near k = (0.72, 0, −0.11), is weak: its Kane energy 2|p|²/m is 0.01 eV, as a mean over polarisations. The first transition at that point whose mean Kane energy is 1 eV or more lies 2.87 eV higher.", "Direct absorption that is under 1 per μm, but can still matter in a thick piece, begins at the least direct gap of 1.57 eV.", "Some polarisation reaches 1 per μm at 1.84 eV, and at 2.05 eV all of them do, a spread of 0.21 eV. The first polarisation lies at 7° from a and the last along b, 90° apart.", "Up to 9 eV, the mean ε₂, smoothed, has peaks of 9.8 at 2.9 eV and 5.7 at 5.0 eV.", "Light of 589 nm lies above the direct gap, so the index there is the real part of a complex one, which we haven't tested and which can change fast with the wavelength. The mean index rises by 0.0297 from 656 to 486 nm, for an Abbe number of 89.8, which doesn't count, since the crystal absorbs at or near those wavelengths.", "Sunlight (AM1.5G) offers 27.8 mA/cm² above the band gap of 1.53 eV, of which a film 500 nm thick on a mirror, with no reflection at its front, absorbs 19.9. With only the radiative loss of a perfect absorber with that gap, a film's efficiency would be 22.5%.", "Spin–orbit coupling, which is left out, narrows the least direct gap by 0.08 eV, and may move the onsets by as much.", "The remaining notes are on the crystal's structure and ground state.", "At its size, the gap in r²SCAN+rVV10 is typically 20 to 40% too narrow, by our tests, and can be under half the real one."]}, "run_times": {"this_property": ["HSE06 single point with band energies (10 atoms, 54 k-points, bands at 6 k-points): 67 s on 16 vCPUs (AMD EPYC).", "r²SCAN+rVV10 single point with independent-particle optics, 2 runs (10 atoms, 108 k-points): 80 s (1 k-point for the optics, 27 empty bands) and 11 min (65 empty bands) on 4 vCPUs (AMD EPYC).", "Together these used 67 vCPU-minutes."]}}